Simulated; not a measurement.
{"formula": "K2SiO2(OH)2·5H2O", "space_group": "P2_1", "property": "one free layer's structure and bands, and the energy to peel it off the crystal", "method": {"name": "r²SCAN+rVV10, with HSE06 for the gap that is marked so", "program": "dft", "known_error": "In our tests its exfoliation energies lay within the wide scatter of measurements for three crystals and 35% under the one measurement for a fourth, the gaps of 11 monolayers were on average a fifth narrower than tunnelling spectra give on a substrate (which itself narrows them), and the ionisation energies of three dichalcogenides were within 0.15 eV of the usual values on a substrate, so that with the narrow gaps their affinities came out 0.4 to 0.6 eV too large, while wide-gap BN's ionisation energy was 1.5 eV too small. Those tests were all without HSE06."}, "notes": ["Energies are for each Å² that the layer has in the crystal.", "The layers touch through hydrogen atoms and may be held by hydrogen bonds, which hold none of the crystals in our tests.", "X lies along the layer's a, and Y along its b.", "The layer's values leave out spin–orbit coupling.", "The shortest contact between the crystal's layers is H–O.", "The layer was relaxed with about 14 Å of vacuum between its images, keeping its symmetry, and wasn't tested for distortions or unstable vibrations.", "The space group and the ground state are the bulk crystal's, as are the sizes of the errors in the later notes, though their warnings about the method hold for the layer too.", "The remaining notes are on the crystal's structure and ground state.", "The gap in r²SCAN+rVV10 is typically 20 to 30% too narrow, by our tests."], "caution": "Some of these results are doubtful; see the notes after them.", "structure": {"free_layer": {"layer_group_in_its_standard_setting": "p2_111", "cell": {"a": 5.204, "b": 12.715, "gamma": 90.0}, "columns": ["element", "x", "y", "height_Å"], "atoms": [["K", 0.7031, 0.0996, -2.028], ["K", 0.7562, 0.4035, -0.496], ["K", 0.2562, 0.5965, 0.496], ["K", 0.2031, 0.9004, 2.028], ["H", 0.1848, 0.0255, -4.146], ["H", 0.8131, 0.5377, -3.777], ["H", 0.1569, 0.9631, -2.794], ["H", 0.8787, 0.5881, -2.384], ["H", 0.2207, 0.1665, -2.349], ["H", 0.1706, 0.4706, -2.209], ["H", 0.8394, 0.8726, -2.176], ["H", 0.2686, 0.3628, -1.716], ["H", 0.0193, 0.7394, -1.647], ["H", 0.7581, 0.7078, -0.959], ["H", 0.168, 0.2196, -0.914], ["H", 0.2396, 0.9997, -0.259], ["H", 0.7396, 0.0004, 0.259], ["H", 0.668, 0.7804, 0.914], ["H", 0.2581, 0.2922, 0.959], ["H", 0.5193, 0.2606, 1.647], ["H", 0.7686, 0.6372, 1.716], ["H", 0.3394, 0.1274, 2.176], ["H", 0.6706, 0.5294, 2.209], ["H", 0.7207, 0.8335, 2.349], ["H", 0.3787, 0.4119, 2.384], ["H", 0.6569, 0.0369, 2.794], ["H", 0.3131, 0.4623, 3.777], ["H", 0.6848, 0.9745, 4.146], ["Si", 0.4273, 0.8621, -1.291], ["Si", 0.9273, 0.1379, 1.291], ["O", 0.1588, 0.0378, -3.208], ["O", 0.8716, 0.52, -2.896], ["O", 0.6583, 0.8911, -2.353], ["O", 0.1596, 0.856, -2.074], ["O", 0.2759, 0.224, -1.775], ["O", 0.2671, 0.4377, -1.482], ["O", 0.9227, 0.6775, -1.298], ["O", 0.4143, 0.9724, -0.328], ["O", 0.4995, 0.7665, -0.312], ["O", 0.9995, 0.2335, 0.312], ["O", 0.9143, 0.0276, 0.328], ["O", 0.4227, 0.3225, 1.298], ["O", 0.7671, 0.5623, 1.482], ["O", 0.776, 0.776, 1.775], ["O", 0.6596, 0.144, 2.074], ["O", 0.1583, 0.109, 2.353], ["O", 0.3716, 0.48, 2.896], ["O", 0.6588, 0.9622, 3.208]], "relaxed_in": "r²SCAN+rVV10"}, "bulk_crystal": {"cell": {"a": 6.567, "b": 5.892, "c": 11.804, "beta": 96.86}, "sites": [["K", "2a", 0.061, 0, 0.1393], ["K", "2a", 0.3988, 0.8875, 0.3973], ["H", "2a", 0.0754, 0.4928, 0.6175], ["H", "2a", 0.0748, 0.7383, 0.6731], ["H", "2a", 0.044, 0.5243, 0.2415], ["H", "2a", 0.122, 0.1994, 0.5129], ["H", "2a", 0.1893, 0.1371, 0.6449], ["H", "2a", 0.2622, 0.5316, 0.1894], ["H", "2a", 0.3129, 0.677, 0.0149], ["H", "2a", 0.3303, 0.2926, 1.0001], ["H", "2a", 0.4071, 0.8695, 0.6705], ["H", "2a", 0.4236, 0.4113, 0.852], ["H", "2a", 0.3635, 0.4078, 0.3421], ["H", "2a", 0.4733, 0.1477, 0.1627], ["Si", "2a", 0.3201, 0.9682, 0.8836], ["O", "2a", 0.014, 0.1238, 0.37], ["O", "2a", 0.1942, 0.2546, 0.5853], ["O", "2a", 0.205, 0.9414, 0.756], ["O", "2a", 0.2211, 0.7778, 0.9663], ["O", "2a", 0.1853, 0.5864, 0.2514], ["O", "2a", 0.2564, 0.2222, 0.9284], ["O", "2a", 0.434, 0.4353, 0.1029], ["O", "2a", 0.5105, 0.8435, 0.6181], ["O", "2a", 0.4759, -0.0105, 0.1883]], "relaxed_in": "r²SCAN+rVV10", "starting_structure": "a guess, made by putting other elements into another crystal's structure, and relaxing or resizing it with learned potentials"}}, "values": {"exfoliation_energy_meV_per_Å2": null, "exfoliation_energy_without_relaxing_the_layer_meV_per_Å2": 159.6, "layer_band_gap_eV": null, "layer_spacing_in_the_crystal_Å": 6.01, "shortest_contact_between_layers_Å": 1.56}, "ground_state": {"method": "r²SCAN+rVV10", "program": "dft", "energy_above_hull_meV_per_atom": 0, "magnetic_order": "none"}, "notes_on_the_results": {"notes": ["As the free layer relaxes it breaks or forms bonds (K–O goes from 6.54 to 2.76 Å), so it's no longer the crystal's layer. The state of the free layer is in doubt, since its cell was still changing at our limit on its steps. So the relaxed layer's figures are unreliable, and none is given as a value. Its structure is given as its runs left it.", "The layer changes its shape when it's freed, with atoms moving by up to 4.2 Å.", "The crystal's layers may have a better stacking, from which peeling would take more, but the search for it didn't settle.", "The layer's gap comes out indirect, with its valence top at Y and its conduction bottom at Γ, but by under 0.1 eV, too little for the method to settle.", "In HSE06, by the DFT code, at the same positions and without spin–orbit coupling, the layer's gap is 5.43 eV, direct or nearly so. The crystal's gap in HSE06 is 6.50 eV.", "The lowest empty level lies so near the vacuum's that it may be a diffuse state, which spreads out from the layer's faces. Its depth, and so the gap and the affinity, can depend much on the functional."]}, "run_times": {"this_property": ["r²SCAN+rVV10 single point, 22 runs (48 atoms): from 16 s to 54 s (both of those: 40 k-points) on 16 vCPUs (Intel Xeon), summing to 9.4 min.", "r²SCAN+rVV10 relaxation in a fixed cell, 11 runs (48 atoms, 8 k-points, cell with vacuum): from 35 s (11 steps) to 2.7 min (35 steps) on 16 vCPUs (Intel Xeon), summing to 13 min.", "r²SCAN+rVV10 single point with band energies, 2 runs (48 atoms, 10 k-points, cell with vacuum): 82 s (bands at 46 k-points) and 83 s (bands at 30 k-points) on 16 vCPUs (Intel Xeon).", "HSE06 single point with band energies (48 atoms, 4 k-points, bands at 2 k-points, cell with vacuum): 48 s on 32 vCPUs (Intel Xeon).", "HSE06 single point with band energies (48 atoms, 12 k-points, bands at 1 k-point): 32 s on 16 vCPUs (Intel Xeon).", "Together these used 7.2 vCPU-hours."]}}